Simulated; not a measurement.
{"what": "Modifying a surface, as before an etch: added HF, on bare Si(111), with adatoms and rest atoms (2×2)", "coverage": "9 HF molecules in the cell, which is 5.9 per nm², or 3/4 for each (1×1) cell of the unreconstructed face", "series": "The coverage changes, through 1, 3, 6, 9 and 12 in the cell.", "method": "Plane-wave PAW DFT in our DFT code, with a smooth cutoff centred on 570 eV, a Γ-centred 3×3 mesh, a dipole correction, and Gaussian smearing of 0.02 eV, extrapolated to zero. Slabs and gases were relaxed in r²SCAN+rVV10. RPBE, rev-vdW-DF2 and HSE06 are single points on the r²SCAN+rVV10 structures and lattice, and of those only rev-vdW-DF2 has dispersion. The cell keeps the untreated lattice, so a modified layer can be strained. Energies have no zero-point, thermal or spin–orbit terms, and none is a barrier. Each slab's energy had a search for lower electronic states, spin-polarised ones included (a lighter one in HSE06). Each gas is the lowest of a few shapes, in each functional's own lowest spin, which needn't be the measured ground state.", "starting_surface": "H₁₂Si₇₅, over 153.5 Å². The slab was cut from the bulk crystal, with 3 bilayers, adatoms on T4 sites and an H-capped back. The lowest bilayer and its H are held. The (2×2) pattern is a model of the real face's larger 7×7 reconstruction.", "search": "Basin hopping with short anneals, on the learned potentials PET-MAD-XS and PET-MAD-S (1.6), which have no spin, tried 19,799 structures, with the added atoms on the surface, in its bonds and beneath it. From the lowest, 400 more were tried on another learned potential. The lowest structures at a neighbouring coverage (after a further search) and with other added elements were also tried here, first on a learned potential. The surface's own atoms could move, but none was added or lost. A structure didn't count if a molecule had come off (but for a hydride that hydrogen bonds hold), if two like added atoms had bonded, if one lay among the held atoms, or if it stood over 6 Å above the starting top. DFT calculated 20 of them and relaxed 11, with PET-MAD-S choosing the optimiser's steps. The lowest in this cell needn't be the real surface's form, nor one that it can reach.", "known_errors": "This kind's check against measurements passed for structures, and missed for energies and levels. In r²SCAN+rVV10, 25 bond lengths of adatoms on metals, Si and Ge were off by a mean 1.3% (0.03 Å), and the commonest site was right in all 30 layers, though for I on Ni(100) the lowest structure was a rebuilt one, and not the measured overlayer. It overbound H, O, Cl and I on metals by a mean 12% of the bond to the free atom (0.41 eV in 14 cases, against a mark of 8%), and by 28% in the four with a halogen. On those 14, rev-vdW-DF2 erred by 12% and RPBE by 5%. They take the lowest calculated coverage, which can be below the measured one. In r²SCAN+rVV10, eight changes of a work function, ionisation energy or electron affinity were off by a mean 38% (0.51 eV, against a mark of 25%), and 11 of 12 measured signs were right. The largest error was 87% (2.6 eV), for O on diamond, where the search found a rebuilt layer that the real surface needn't have. No binding energy was checked on a semiconductor. Against nine measured enthalpies of reactions among main-group gases, the bare electronic energies were off by a mean 2% (0.16 eV) in r²SCAN+rVV10, 8% in RPBE, 5% in rev-vdW-DF2 and 2% in HSE06. Against four of tungsten's fluorides, which also lack spin–orbit coupling, r²SCAN+rVV10 overbound by a mean 7% (0.9 eV). Removal energies haven't been checked against measurements, and aren't etch rates. They can jump by several eV between coverages, with how well the hole heals. Of about 1,600 whose remaining atoms another calculation also reached, a fifth were over 10% lower with the rest in its lowest known form. RPBE's removal energies can be far below the others'. In one test each on Si, TiN and HfO₂, relaxing the slabs in RPBE at its own volume raised them by 1, 5 and 19% (up to 0.65 eV), which closed under a fifth of that difference. A second search, twice as hard and from another seed, ended over 0.05 eV a cell above or below the first in 3 of 78 plain overlayers, and in 33 of 76 rebuilt layers. Those 33 differed by a median 3% of the mean reaction energy (0.04 eV), and four by over 10%. On the same structures and one k-point, VASP differed from our DFT code by a mean 0.7% in both 173 reaction energies (0.01 eV) and 100 removal energies (0.03 eV). Lower structures can still have been missed. A rebuilt layer's shift of levels depends on the structure that its search ended in, which all the methods share. In 76 such layers a second search moved it by a mean 22% (0.24 eV) in r²SCAN+rVV10, and by up to 2 eV, with a change of sign. It moved 78 plain overlayers' shifts by a mean 4%, and seven of those by 0.05 to 0.5 eV.", "lowest_structure_in_r²SCAN+rVV10": "Back bonds broken in the cell: 9. Added atoms that lie beneath a neighbour: 0. Atoms other than H, N, O, S and halogens that lie over 1.2 Å from the starting places that they best match: 3 Si (up to 2.5 Å). Still whole: 0 of the 9 HF.", "reaction_energies_eV (negative is downhill)": [{"reaction": "HF(g) → HF(surface, split or whole)", "mean_from_the_starting_surface": {"r²SCAN+rVV10": -2.8, "RPBE": -2.27, "rev-vdW-DF2": -2.55, "HSE06": -2.65}, "methods_on_its_sign": "they agree", "mean_from_6_to_9_in_the_cell": {"r²SCAN+rVV10": -2.6, "RPBE": -2.05, "rev-vdW-DF2": -2.36, "HSE06": -2.37}}], "taking_off_an_atom": {"about": "The energy to take one atom of the surface into the gas, alone or with ligands from within 5 Å. PET-MAD-S ranked up to 12 unlike atoms that have enough within that reach, mostly with only their own and the nearest others, and DFT relaxed what the easiest of those left behind. That had no further search, so each value is an upper bound on its reaction's energy in this cell. A lone atom was taken from a modified site. Bonds and moves are net changes, since a like atom can drop into the hole. Only these products were tried.", "from_this_surface": [{"leaves_as": "SiF₃(g)", "its_unpaired_electrons_in_r²SCAN+rVV10": 1, "energy_eV": {"r²SCAN+rVV10": 3.24, "RPBE": 2.7, "rev-vdW-DF2": 3.21, "HSE06": 3.06}, "methods_on_the_sign": "they agree", "bonds_cut": {"Si–Si": 1}, "its_ligands": "It had 3 of its 3 ligands already.", "atoms_tried": 4, "largest_move_of_the_rest_Å": 0.04}, {"leaves_as": "SiF₂(g)", "its_unpaired_electrons_in_r²SCAN+rVV10": 0, "energy_eV": {"r²SCAN+rVV10": 2.38, "RPBE": 1.59, "rev-vdW-DF2": 1.97, "HSE06": 2.02}, "methods_on_the_sign": "they agree", "bonds_cut": {"Si–Si": 1, "Si–F": 1}, "net_bonds_gained_by_the_rest": {"Si–F": 1}, "its_ligands": "It had 2 of its 2 ligands already.", "atoms_tried": 5, "largest_move_of_the_rest_Å": 1.94}, {"leaves_as": "SiF₄(g)", "its_unpaired_electrons_in_r²SCAN+rVV10": 0, "energy_eV": {"r²SCAN+rVV10": 7.14, "RPBE": 5.8, "rev-vdW-DF2": 6.28, "HSE06": 6.8}, "methods_on_the_sign": "they agree", "bonds_cut": {"Si–Si": 3, "Si–H": 1, "Si–F": 4}, "net_bonds_gained_by_the_rest": {"Si–H": 1}, "its_ligands": "It had none of its 4 ligands, and took 4 from other atoms.", "atoms_tried": 1, "largest_move_of_the_rest_Å": 1.94}], "from_the_starting_surface": [{"leaves_as": "Si(g)", "its_unpaired_electrons_in_r²SCAN+rVV10": 2, "energy_eV": {"r²SCAN+rVV10": 5.23, "RPBE": 4.85, "rev-vdW-DF2": 5.2, "HSE06": 5.11}, "methods_on_the_sign": "they agree", "bonds_cut": {"Si–Si": 4}, "atoms_tried": 5, "largest_move_of_the_rest_Å": 0.53}]}, "the_modified_layer": {"about": "All in r²SCAN+rVV10, as means over each group. For the surface's own atoms, two numbers are the values before and after the modification. Bonds are judged by distance. A back bond joins two of the starting surface's atoms, other than H and terminal groups, and counts as broken once it's 25% longer or another atom has gone into it. ICOHP (more negative for a stronger covalent bond, and not a bond energy) and the bond order ICOBI come from our DFT code's own, still provisional projection, and compare only between bonds of the same elements. Bader's charges are left out where their basins are in doubt. Löwdin's depend on the projection, and show only trends.", "added_atoms": [{"atoms": "9 F, bonded to 1 Si", "height_over_those_Å": 0.59, "Bader_charge_e": -0.87, "Löwdin_charge_e": -0.47, "F–Si": {"length_Å": 1.581, "ICOHP_eV": -8.69, "ICOBI": 0.69}}, {"atoms": "9 H, bonded to 1 Si", "height_over_those_Å": 1.49, "Bader_charge_e": -0.64, "Löwdin_charge_e": -0.03, "H–Si": {"length_Å": 1.492, "ICOHP_eV": -6.04, "ICOBI": 0.94}}], "lowest_and_highest_added_atom_over_the_starting_top_Å": [0.31, 1.66], "mean_distance_to_the_nearest_like_added_atom_Å": {"F": 2.54, "H": 3.81}, "the_surface's_atoms": [{"atoms": "3 Si, bonded to 3 F of the added atoms", "rise_Å": 1.07, "Bader_charge_e": [0.13, 2.12], "change_of_Löwdin_charge_e": 1.56, "back_bonds_an_atom": {"before": 4.0, "kept": 1.0, "broken": 3.0}, "kept_back_bonds": {"to": "Si", "length_Å": [2.471, 2.318], "ICOHP_eV": [-4.28, -6.18], "ICOBI": [0.852, 0.879]}}, {"atoms": "9 Si, bonded to 1 H of the added atoms", "rise_Å": -0.09, "Bader_charge_e": [0.03, 0.73], "change_of_Löwdin_charge_e": 0.16, "back_bonds_an_atom": {"before": 3.7, "kept": 3.0, "broken": 0.7}, "kept_back_bonds": {"to": "Si", "length_Å": [2.383, 2.347], "ICOHP_eV": [-5.18, -5.56], "ICOBI": [0.904, 0.937]}}], "broken_back_bonds_in_the_cell": 9}, "levels_eV": {"about": "The edges are the highest filled and lowest empty levels on the mesh, from the vacuum over the top face. The whole slab's are often states of its untreated back, so the upper half's take only levels with a third or more of their weight above about the starting slab's middle, and can jump by 1 eV or more as a level crosses that share. They are a thin slab's, which may be surface states, and aren't the bulk's ionisation energy or electron affinity.", "edges": {"r²SCAN+rVV10": {"before": {"whole_slab": [-5.07, -4.35], "upper_half": [-5.07, -4.35]}, "after": {"whole_slab": [-5.77, -4.47], "upper_half": [-5.77, -4.47]}}, "HSE06": {"before": {"whole_slab": [-5.21, -4.15], "upper_half": [-5.21, -4.15]}, "after": {"whole_slab": [-6.06, -4.35], "upper_half": [-6.06, -4.35]}}}, "rise_of_the_vacuum_level_over_the_held_atoms'_potential": {"r²SCAN+rVV10": 0.59, "RPBE": 0.63, "rev-vdW-DF2": 0.66, "HSE06": 0.72}}, "other_structures": {"others_that_r²SCAN+rVV10_relaxed_to_within_0.01_to_0.2_eV_a_cell": 4}, "structure": {"about": "Relaxed in r²SCAN+rVV10, in Cartesian Å, and without its 60 deepest atoms.", "cell": [[13.315, 0.0, 0.0], [-6.657, 11.531, 0.0], [0.0, 0.0, 29.0]], "added": ["F -0.37 4.50 13.39", "F 6.28 0.65 13.39", "F 6.29 8.34 13.39", "F 4.08 9.60 13.39", "F 6.28 10.89 13.39", "F 6.29 3.19 13.39", "F 4.08 1.93 13.39", "F -2.58 5.77 13.39", "F -0.38 7.04 13.39", "H 8.89 0.02 12.04", "H 12.19 1.92 12.04", "H 2.23 3.86 12.04", "H 5.53 5.77 12.04", "H -1.13 9.61 12.04", "H -4.43 7.70 12.04", "H -4.43 11.51 12.04", "H 2.23 7.67 12.04", "H 8.89 3.83 12.04"], "others": ["Si 5.55 1.92 12.80", "Si 5.55 9.61 12.80", "Si -1.11 5.77 12.80", "Si -1.11 1.92 10.55", "Si 2.22 3.84 10.55", "Si 2.22 11.53 10.55", "Si 5.55 5.77 10.55", "Si -4.44 7.69 10.55", "Si -1.11 9.61 10.55", "Si 2.22 7.69 10.55", "Si 8.88 3.85 10.55", "Si 2.22 0.00 10.55", "Si 5.55 1.92 10.49", "Si 5.55 9.61 10.49", "Si -1.11 5.77 10.49", "Si 1.11 1.92 9.79", "Si 1.11 9.61 9.79", "Si 7.77 5.77 9.79", "Si 4.43 7.67 9.76", "Si -2.23 11.52 9.76", "Si 7.78 1.92 9.76", "Si 11.09 3.83 9.76", "Si -5.53 9.61 9.76", "Si 1.13 5.77 9.76", "Si 11.09 0.01 9.76", "Si 4.43 3.86 9.76", "Si -2.23 7.70 9.76"]}, "run_times": ["r²SCAN+rVV10 relaxation of the starting surface in our DFT code, with other functionals' single points (87 atoms): 509 s on 16 vCPUs (AMD EPYC).", "r²SCAN+rVV10 relaxations of a gas in our DFT code, with other functionals' single points, 5 runs (1 to 5 atoms): 69 to 1,851 s each on 8 vCPUs (AMD EPYC).", "r²SCAN+rVV10 relaxations with the treatment undone, in our DFT code (87 atoms): 391 s on 16 vCPUs (AMD EPYC 9755).", "r²SCAN+rVV10 relaxations of the surfaces that products leave behind, in our DFT code, with other functionals' single points (86 atoms): 1,273 s on 16 vCPUs (AMD EPYC).", "HSE06 single points in our DFT code, from r²SCAN+rVV10's states, 2 runs (87 to 105 atoms): 68 to 115 s each on one H100.", "basin hopping on the learned potentials PET-MAD-XS and PET-MAD-S (1.6), 3 runs (105 atoms): 2,284 to 5,681 s each on 16 vCPUs (AMD EPYC, Intel Xeon).", "random changes to structures, with no calculation, 2 runs: 7 to 9 s each on 4 vCPUs (Intel Xeon).", "relaxations with a learned potential, and not DFT, 5 runs (105 atoms): 1 to 36 s each on one shared H100.", "r²SCAN+rVV10 relaxations of a coverage's candidates in our DFT code, with other functionals' single points (105 atoms): 6,074 s on 16 vCPUs (Intel Xeon).", "r²SCAN+rVV10 relaxations of the surfaces that products leave behind, in our DFT code, with other functionals' single points (100 atoms): 1,657 s on 32 vCPUs (AMD EPYC).", "a look for atoms to remove, on the learned potential PET-MAD-S (1.6): 67 s on 32 vCPUs (AMD EPYC 9755)."]}